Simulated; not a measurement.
{"formula": "Ce4O4I3Cl", "space_group": "P4mm", "property": "a calculation that gave no result", "of": {"calculation": "an absorption spectrum", "settings": {"gap": "HSE06", "wavelength": 589, "thickness": 500}}, "method": {"name": "an absorption spectrum, for the crystal as relaxed in r²SCAN+rVV10", "program": "dft"}, "notes": ["The remaining notes are on the crystal's structure and ground state.", "r²SCAN leaves the 4f electron of trivalent Ce at the Fermi level, which can make an insulator a metal. A partly filled 4f shell has several states in r²SCAN, and a calculation can end in one that is up to 0.1 eV per atom above the lowest.", "The ground state leaves out spin–orbit coupling, which may narrow its gap.", "Beside the open 4f shell of trivalent Ce, Eu or Yb, the gap in r²SCAN+rVV10 usually opens at the 4f levels, and was 4 to 8 times too narrow in our tests on five oxides.", "r²SCAN+rVV10 can choose the wrong magnetic order, or give one to a crystal that really has none."], "caution": "The crystal's structure or ground state is in some doubt; see the notes after the results.", "structure": {"cell": {"a": 4.091, "c": 17.083}, "sites": [["Ce", "1a", 0, 0, 0], ["Ce", "1a", 0, 0, 0.4647], ["Ce", "1b", 0.5, 0.5, 0.1376], ["Ce", "1b", 0.5, 0.5, 0.6029], ["O", "2c", 0.5, 0, 0.0699], ["O", "2c", 0.5, 0, 0.535], ["I", "1a", 0, 0, 0.2472], ["I", "1a", 0, 0, 0.7132], ["I", "1b", 0.5, 0.5, 0.8928], ["Cl", "1b", 0.5, 0.5, 0.3888]], "relaxed_in": "r²SCAN+rVV10", "starting_structure": "a calculated one, made by putting other elements into a structure from the Materials Project or the Crystallography Open Database and relaxing it with the learned potential PET-OMat"}, "ground_state": {"method": "r²SCAN+rVV10", "program": "dft", "energy_above_hull_meV_per_atom": 22, "magnetic_order": "ferrimagnetic"}, "notes_on_the_results": {"notes": ["The electrons did not reach self-consistency.", "The remaining notes are on the crystal's structure and ground state.", "In its magnetic order, a distortion shifts atoms by up to 0.02 Å, which is averaged out in the structure that is given."]}, "run_times": {"this_calculation": ["r²SCAN+rVV10 single point with independent-particle optics, with its SCF unconverged (24 atoms, 144 k-points, 201 empty bands, spin-polarised): 37 min on 16 vCPUs (Intel Xeon).", "r²SCAN+rVV10 single point with independent-particle optics, with its SCF unconverged (24 atoms, 144 k-points, 201 empty bands, spin-polarised): 66 min on 32 vCPUs (Intel Xeon).", "r²SCAN+rVV10 single point with independent-particle optics, stopped by an error (24 atoms, 144 k-points, 201 empty bands, spin-polarised): 59 min on 16 vCPUs (Intel Xeon).", "Together these used 61 vCPU-hours."]}}